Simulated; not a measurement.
{"formula": "MnRh6Ir", "space_group": "P4/mmm", "property": "Bader charges", "method": {"name": "r²SCAN, with Bader's analysis of the density", "program": "our DFT code", "known_error": "In our tests on over 100 crystals, our DFT code's and VASP's mean charges of an element differed by 0.01 e in the median, and by about 0.3 e at most, in perchlorates, where our DFT code's match a calculation with all the electrons."}, "notes": ["A Bader charge is not an oxidation state: in a salt it's usually smaller, and in an alloy it also counts how the atoms share the space.", "Our own script averages the atoms' charges, and gives any maximum of the density on a bond between two like atoms of a non-metal or metalloid to those atoms.", "Electrons between the atoms, as in an electride, count as an atom's unless the density has a maximum there.", "The values leave out spin–orbit coupling.", "The remaining notes are on the crystal's structure and ground state.", "r²SCAN can give a metal moments that are too large, or that the real one lacks, and can choose the wrong order."], "values": {"mean_charges_e": {"Mn": 0.89, "Rh": -0.13, "Ir": -0.14}, "mean_basin_volumes_Å3": {"Mn": 10.0, "Rh": 14.2, "Ir": 15.2}}, "structure": {"cell": {"a": 5.379, "c": 3.814}, "sites": [["Mn", "1a", 0, 0, 0], ["Rh", "2f", 0, 0.5, 0], ["Rh", "4k", 0.2517, 0.2517, 0.5], ["Ir", "1c", 0.5, 0.5, 0]], "relaxed_in": "r²SCAN", "starting_structure": "a calculated one from the Alexandria database"}, "ground_state": {"method": "r²SCAN", "program": "our DFT code", "energy_above_hull_meV_per_atom": 10, "magnetic_order": "antiferromagnetic"}, "run_times": {"this_property": ["Our DFT code, r²SCAN single point with Bader charges (16 atoms, 420 k-points, spin-polarised): 49 s on 16 vCPUs (AMD EPYC)."]}}